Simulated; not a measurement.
{"formula": "SrBi2F8", "space_group": "C2/m", "property": "Seebeck coefficient against doping and temperature", "of": {"carriers": "holes"}, "method": {"name": "Boltzmann equation at a constant relaxation time, on HSE06's bands with spin–orbit coupling, as our own script fitted them to its levels and r²SCAN's", "program": "The DFT code and BoltzTraP2 26.3.1", "known_error": "In our only tests with gaps over 1 eV in r²SCAN, on three oxides and TiCoSb, whose gaps reach 2.2 eV, it fell short of all 14 measured coefficients, typically by a third."}, "notes": ["BoltzTraP2 interpolated the bands from 242 k-points that symmetry leaves distinct, and misses further points near the edges by about 1 meV.", "Each mass is that of one parabolic band with as many holes and the same conductivity or Seebeck coefficient.", "The values without an axis are for grains of all orientations side by side. In so low a symmetry the axes are the conductivity's principal ones, which are found anew at each doping and temperature.", "While one sign of carrier conducts, the coefficient depends on how the relaxation time changes with energy, and not on its length. The second set of values has scattering in proportion to the density of states, which in doped crystals missed measurements by more, nearly always falling short, and sometimes had the wrong sign.", "The highest power factor is sought among the dopings of 10¹⁷ to 10²¹ per cm³ that give the coefficient the carriers' own sign, and leave the Fermi level within 0.5 eV of the gap.", "Doping only moves the Fermi level in the static crystal's bands, which is crude at 10²¹ per cm³. Phonon drag and polarons are left out, and whether the crystal can be so doped or so heated isn't calculated.", "The remaining notes are on the crystal's structure and ground state.", "Without spin–orbit coupling, the gap in r²SCAN of a compound of Pb, Bi or Po can be far wider than the real one, as it is in PbTe and Bi₂Te₃.", "With spin–orbit coupling a gap in r²SCAN is usually too narrow, so it needn't be nearer the real one than the gap without."], "structure": {"cell": {"a": 7.116, "b": 10.531, "c": 4.311, "beta": 102.77}, "sites": [["Sr", "2a", 0, 0, 0], ["Bi", "4h", 0, 0.3212, 0.5], ["F", "4g", 0, 0.2397, 0], ["F", "4i", 0.3652, 0, 0.1878], ["F", "8j", 0.1853, 0.134, 0.5737]], "relaxed_in": "r²SCAN", "starting_structure": "a calculated one, made by putting other elements into a structure from the Materials Project or the Crystallography Open Database and relaxing it with the learned potential PET-OMat"}, "values": {"net_doping_per_cm3": [1e+18, 1e+19, 1e+20, 1e+21], "seebeck_coefficient_microvolt_per_K": {"300 K": [627, 429, 237, 80], "600 K": [711, 512, 316, 130], "900 K": [752, 554, 356, 164]}, "seebeck_coefficient_with_scattering_by_density_of_states_microvolt_per_K": {"300 K": [566, 369, 181, 53], "600 K": [663, 465, 270, 102], "900 K": [714, 516, 319, 134]}, "seebeck_coefficient_by_axis_microvolt_per_K": {"best conducting": {"300 K": [628, 430, 238, 81], "600 K": [713, 514, 318, 134], "900 K": [756, 558, 360, 169]}, "second": {"300 K": [633, 436, 243, 79], "600 K": [712, 514, 316, 125], "900 K": [748, 550, 352, 156]}, "third": {"300 K": [619, 421, 229, 76], "600 K": [705, 506, 310, 128], "900 K": [749, 551, 354, 163]}}, "conductivity_over_relaxation_time_1e18_per_ohm_m_s": {"300 K": [0.015, 0.15, 1.5, 12], "600 K": [0.012, 0.12, 1.2, 11], "900 K": [0.011, 0.11, 1.1, 9.5]}, "conductivity_over_relaxation_time_by_axis_1e18_per_ohm_m_s": {"best conducting": {"300 K": [0.021, 0.21, 2.1, 18], "600 K": [0.018, 0.18, 1.8, 16], "900 K": [0.015, 0.15, 1.5, 14]}, "second": {"300 K": [0.012, 0.12, 1.2, 10], "600 K": [0.011, 0.1, 1.0, 9.0], "900 K": [0.0089, 0.089, 0.88, 7.8]}, "third": {"300 K": [0.012, 0.12, 1.1, 8.4], "600 K": [0.0091, 0.091, 0.89, 7.5], "900 K": [0.0076, 0.076, 0.75, 6.7]}}, "fermi_level_below_the_valence_band_top_eV": {"300 K": [-0.12, -0.06, 0.0, 0.11], "600 K": [-0.31, -0.19, -0.07, 0.09], "900 K": [-0.51, -0.33, -0.15, 0.06]}, "conductivity_mass_in_electron_masses": {"300 K": [1.9, 1.9, 1.9, 2.3], "600 K": [2.3, 2.3, 2.3, 2.6], "900 K": [2.6, 2.6, 2.7, 3.0]}, "seebeck_mass_in_electron_masses": {"300 K": [2.8, 2.8, 2.8, 2.8], "600 K": [2.7, 2.7, 2.7, 2.5], "900 K": [2.5, 2.5, 2.5, 2.3]}, "highest_power_factor_over_relaxation_time_1e10_W_per_m_K2_s": {"300 K": 10, "600 K": 20, "900 K": 26}, "doping_at_that_power_factor_per_cm3": {"300 K": 3e+20, "600 K": 6e+20, "900 K": 8e+20}, "seebeck_coefficient_at_that_power_factor_microvolt_per_K": {"300 K": 148, "600 K": 171, "900 K": 179}, "gap_of_these_bands_eV": 5.12}, "ground_state": {"method": "r²SCAN", "program": "dft", "energy_above_hull_meV_per_atom": 29, "magnetic_order": "none"}, "notes_on_the_results": {"notes": ["The bands are r²SCAN's, corrected by a fit to HSE06's own levels at 52 k-points. Near the edges the fit misses a point that is left out of it by about 1 meV, on average.", "The bands have a gap of 5.12 eV, against a gap of 4.26 eV in r²SCAN with spin–orbit coupling.", "Within 0.3 eV of their top, the valence bands have maxima at a point near k = (0.4, 0.01, −0.54) (2 valleys). Here k is in the reciprocal axes of the conventional cell. Valleys with a barrier of under 15 meV between them count as one."]}, "run_times": {"this_property": ["r²SCAN+SOC single point with band energies, 5 runs (11 atoms, 72 k-points): from 8 s (bands at 11 k-points) to 27 s (bands at 91 k-points) on 16 vCPUs (Intel Xeon), summing to 86 s.", "Gaussian-process model of a hybrid's correction to the bands, 3 runs: 1 s each on 4 vCPUs (Intel Xeon), summing to 3 s.", "HSE06+SOC single point with band energies, 2 runs (11 atoms, 24 k-points, light settings): 48 s (bands at 18 k-points) and 1.9 min (bands at 23 k-points) on 16 vCPUs (Intel Xeon).", "BoltzTraP2, band interpolation and Boltzmann transport (11 atoms, 4 bands, 242 irreducible k-points): 8 s on 4 vCPUs (Intel Xeon).", "BoltzTraP2, band interpolation and search for valleys (11 atoms, 4 bands, 242 irreducible k-points): 3 s on 4 vCPUs (Intel Xeon).", "Together these used 67 vCPU-minutes."]}}